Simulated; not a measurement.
{"material": "amorphous Sm₀.₉Al₀.₁O₁.₅ on GaN", "family": "amorphous insulators on GaN and silicon carbide", "design": {"channel": "GaN", "host": "Sm", "guest": "Al", "share": 0.1, "nitrogen": 0}, "what": "one cell of amorphous Sm₀.₉Al₀.₁O₁.₅", "formula": "Al4Sm36O60", "method": "Quenched from the melt with the learned potential PET-MAD, which also gave the vibrations, and relaxed with its cell in r²SCAN (our DFT code). The gap with vibrations is from one snapshot, so its difference from the gap at rest is noisy. A gap is at Γ. It passes over one filled level for every 20 anions, and up to as many empty ones that are spread over fewer than ten atoms. The optical permittivity is from r²SCAN in VASP.", "check_against_measurements": {"summary": "Barriers for holes were compared with 18 photoemission values from three groups, mostly of simple oxides on GaN. A change of insulator within one group's values was 0.63 eV off, against 1.03 eV for predicting no change, but among the metal oxides alone it was hardly better than predicting no change. Barriers for electrons failed the same check (1.6 eV off, no better than no change), and oxynitrides, the interface's own dipole and the other properties are unchecked.", "properties": {"barrier for holes": {"bar": "missed, with an error in a change of 0.63 eV, where 0.5 was allowed and predicting no change gives 1.03", "least_change_taken_as_resolved": "0.65 eV"}}, "failed": {"barrier for electrons": "an error in a change of 1.63 eV, against a bar of 0.50 and 1.60 for predicting no change"}}, "known_limit": "Against 12 measured cases on GaN and SiC, ten of this method's conduction edges were within about 0.8 eV, as often high as low. MgO's was about 3 eV too low, and that of an oxide of Al and Ti 1.5 eV too high. So a change in the barrier for electrons between insulators was no better than predicting none. Where our DFT code holds a lanthanide's 4f shell in the core, it uses pslibrary's PAW files with an added f projector. That projector was set by agreement with VASP, so a repeat in VASP isn't wholly independent.", "caveats": ["The learned potential treated Sm as Y. DFT has Sm with its 4f shell in the core, so the edges leave out any 4f levels.", "By our own rule, a cell is partly crystallised if its cations' strongest Bragg peak is over half a perfect crystal's. Glassy ones have 0.15 to 0.4 of it, and some lie between.", "The hybrid's gaps of these glasses can miss those of real films by about 2 eV either way. Silica's is 9.9 eV against a measured 8.9 (Afanas'ev and Stesmans, 2000), and MgO's barriers on GaN are 2.3 eV for holes and 0.1 for electrons, against a measured 1.2 and 2.8 (Supardan and colleagues, 2019)."], "quench_ps": 13.8, "partly_crystallised": false, "density_g_cm3": 6.846, "optical_permittivity_zz": 3.897, "gap_ev": {"r2scan": 3.664, "hse06": 4.623, "dielectric_dependent_pbe0": 5.413, "dielectric_dependent_pbe0_with_vibrations": 5.159}, "cations": {"Al": {"anions_around": 4.0, "median_bond_angstrom": 1.775}, "Sm": {"anions_around": 6.306, "median_bond_angstrom": 2.364}}, "largest_force_left_ev_angstrom": 0.039, "structure_from_learned_potential": {"lattice_angstrom": [[11.415, 0.0, 0.0], [0.0, 11.415, 0.0], [0.0, 0.0, 11.415]], "sites_fractional": [["Al", 0.1066, 0.9099, 0.089], ["Sm", 0.6111, 0.2272, 0.6195], ["Al", 0.7719, 0.7212, 0.7377], ["Sm", 0.2199, 0.6854, 0.0611], ["Sm", 0.4016, 0.1645, 0.3648], ["O", 0.9977, 0.8759, 0.6454], ["O", 0.8129, 0.6903, 0.5912], ["Sm", 0.5788, 0.2018, 0.0906], ["O", 0.2595, 0.896, 0.4998], ["O", 0.0481, 0.9575, 0.9573], ["O", 0.2829, 0.7609, 0.8961], ["O", 0.7608, 0.4889, 0.2526], ["O", 0.4281, 0.8531, 0.7077], ["Sm", 0.0034, 0.7163, 0.5219], ["O", 0.9912, 0.8874, 0.4131], ["O", 0.9265, 0.5051, 0.4623], ["O", 0.5071, 0.3504, 0.7298], ["O", 0.4747, 0.3108, 0.4793], ["Sm", 0.7669, 0.4896, 0.6033], ["O", 0.4623, 0.2805, 0.2307], ["Sm", 0.6152, 0.4221, 0.8763], ["O", 0.4664, 0.3197, 0.9758], ["Al", 0.8909, 0.5467, 0.3178], ["O", 0.9069, 0.4599, 0.99], ["Sm", 0.3523, 0.9466, 0.8604], ["O", 0.5536, 0.5817, 0.9795], ["Sm", 0.1707, 0.8879, 0.3356], ["Sm", 0.8588, 0.9742, 0.5719], ["O", 0.7428, 0.3519, 0.7388], ["O", 0.2036, 0.3481, 0.1975], ["O", 0.1874, 0.9639, 0.7568], ["O", 0.4016, 0.6079, 0.7216], ["O", 0.6853, 0.5943, 0.7686], ["Sm", 0.6455, 0.0052, 0.8308], ["O", 0.2429, 0.8663, 0.1464], ["Sm", 0.2304, 0.5602, 0.8059], ["Sm", 0.9008, 0.842, 0.2456], ["Sm", 0.112, 0.123, 0.8566], ["O", 0.1095, 0.3186, 0.8788], ["O", 0.268, 0.4069, 0.6948], ["Sm", 0.6085, 0.3832, 0.3518], ["O", 0.7159, 0.315, 0.0039], ["O", 0.0329, 0.7721, 0.1132], ["O", 0.5296, 0.8801, 0.9436], ["O", 0.1449, 0.6803, 0.6694], ["Sm", 0.4217, 0.6602, 0.3254], ["Sm", 0.89, 0.0678, 0.0355], ["Sm", 0.9043, 0.3212, 0.8399], ["O", 0.1386, 0.3491, 0.4788], ["O", 0.1371, 0.6946, 0.3885], ["Sm", 0.1446, 0.0297, 0.5781], ["O", 0.0026, 0.5089, 0.2177], ["O", 0.9104, 0.132, 0.8572], ["Sm", 0.3192, 0.7404, 0.5897], ["O", 0.33, 0.5701, 0.4654], ["O", 0.2868, 0.5873, 0.2128], ["O", 0.5425, 0.0437, 0.2204], ["O", 0.2678, 0.4981, 0.9876], ["O", 0.8865, 0.7456, 0.835], ["Sm", 0.3632, 0.2527, 0.8218], ["Sm", 0.4284, 0.4635, 0.59], ["Sm", 0.5204, 0.7135, 0.8301], ["O", 0.9945, 0.3643, 0.6702], ["O", 0.7725, 0.7514, 0.0922], ["O", 0.4929, 0.7719, 0.4815], ["O", 0.4877, 0.0977, 0.7721], ["Sm", 0.9154, 0.6532, 0.998], ["Sm", 0.9388, 0.297, 0.4887], ["Sm", 0.1654, 0.5019, 0.3514], ["Sm", 0.6494, 0.6081, 0.1401], ["O", 0.2864, 0.1141, 0.9319], ["O", 0.7369, 0.3138, 0.4961], ["O", 0.7861, 0.9812, 0.2013], ["O", 0.2203, 0.0901, 0.3666], ["O", 0.7059, 0.0616, 0.6556], ["O", 0.6668, 0.8338, 0.7327], ["O", 0.5133, 0.5155, 0.2429], ["O", 0.9896, 0.228, 0.0762], ["O", 0.9408, 0.2608, 0.3062], ["Sm", 0.8444, 0.3423, 0.1522], ["Sm", 0.5491, 0.9313, 0.5798], ["Al", 0.146, 0.3313, 0.6361], ["Sm", 0.6782, 0.721, 0.4365], ["O", 0.0878, 0.6284, 0.9267], ["O", 0.7162, 0.9099, 0.4535], ["O", 0.5821, 0.75, 0.2483], ["O", 0.1922, 0.1878, 0.6808], ["O", 0.0402, 0.0007, 0.1923], ["O", 0.54, 0.0887, 0.4728], ["Sm", 0.6876, 0.0753, 0.3368], ["Sm", 0.098, 0.1881, 0.2467], ["O", 0.9725, 0.1153, 0.5394], ["Sm", 0.097, 0.4119, 0.0396], ["Sm", 0.0772, 0.8103, 0.8049], ["Sm", 0.3786, 0.4231, 0.1274], ["Sm", 0.6236, 0.8991, 0.1159], ["O", 0.6983, 0.2431, 0.24], ["O", 0.8473, 0.6915, 0.344], ["O", 0.6938, 0.0557, 0.0038], ["O", 0.6154, 0.5361, 0.4926]]}, "structure_after_r2scan": {"lattice_angstrom": [[11.631, -0.487, -0.02], [-0.487, 11.851, -0.088], [-0.02, -0.088, 11.426]], "sites_fractional": [["Al", 0.1078, 0.9194, 0.0713], ["Sm", 0.6093, 0.2405, 0.617], ["Al", 0.7852, 0.7155, 0.7496], ["Sm", 0.2311, 0.7029, 0.0549], ["Sm", 0.4124, 0.1486, 0.3606], ["O", 0.0011, 0.8932, 0.6354], ["O", 0.8277, 0.6956, 0.6004], ["Sm", 0.556, 0.1891, 0.0771], ["O", 0.336, 0.9521, 0.4916], ["O", 0.0451, 0.9472, 0.9381], ["O", 0.2667, 0.7557, 0.8676], ["O", 0.7607, 0.4943, 0.246], ["O", 0.4609, 0.8858, 0.7363], ["Sm", 0.0095, 0.728, 0.5101], ["O", 0.0572, 0.8799, 0.3947], ["O", 0.9493, 0.5145, 0.4453], ["O", 0.496, 0.3483, 0.7377], ["O", 0.4751, 0.3044, 0.4859], ["Sm", 0.7711, 0.5003, 0.6017], ["O", 0.4492, 0.2804, 0.2278], ["Sm", 0.62, 0.423, 0.8798], ["O", 0.4715, 0.3349, 0.988], ["Al", 0.8907, 0.5565, 0.31], ["O", 0.9036, 0.4447, 0.9756], ["Sm", 0.3444, 0.9583, 0.8949], ["O", 0.5591, 0.5834, 0.9799], ["Sm", 0.2311, 0.897, 0.3146], ["Sm", 0.8319, 0.9873, 0.642], ["O", 0.7428, 0.3586, 0.7313], ["O", 0.1862, 0.354, 0.1965], ["O", 0.2155, 0.9496, 0.7291], ["O", 0.3909, 0.6209, 0.7125], ["O", 0.6848, 0.5948, 0.7647], ["Sm", 0.6231, 0.9923, 0.8528], ["O", 0.2541, 0.9, 0.0943], ["Sm", 0.2164, 0.5564, 0.7881], ["Sm", 0.9139, 0.848, 0.2438], ["Sm", 0.0964, 0.1094, 0.8265], ["O", 0.095, 0.2958, 0.8674], ["O", 0.2577, 0.3981, 0.683], ["Sm", 0.5981, 0.3826, 0.3447], ["O", 0.7134, 0.2959, 0.987], ["O", 0.0564, 0.7784, 0.1129], ["O", 0.519, 0.8523, 0.9754], ["O", 0.136, 0.6823, 0.6554], ["Sm", 0.4087, 0.6553, 0.346], ["Sm", 0.8841, 0.0535, 0.0328], ["Sm", 0.89, 0.299, 0.8376], ["O", 0.1225, 0.3282, 0.4601], ["O", 0.2363, 0.7331, 0.4132], ["Sm", 0.1549, 0.0149, 0.5502], ["O", 0.9943, 0.524, 0.2042], ["O", 0.8851, 0.0982, 0.8317], ["Sm", 0.32, 0.7796, 0.6173], ["O", 0.3248, 0.5112, 0.438], ["O", 0.2828, 0.5912, 0.1968], ["O", 0.4904, 0.0354, 0.2167], ["O", 0.2773, 0.4519, 0.9501], ["O", 0.9055, 0.7141, 0.8393], ["Sm", 0.3356, 0.2894, 0.8523], ["Sm", 0.4298, 0.4645, 0.5893], ["Sm", 0.5297, 0.7131, 0.8332], ["O", 0.9988, 0.3569, 0.665], ["O", 0.8021, 0.7449, 0.1068], ["O", 0.4921, 0.7589, 0.5081], ["O", 0.4856, 0.1009, 0.8981], ["Sm", 0.9274, 0.6336, 0.014], ["Sm", 0.9246, 0.3057, 0.4868], ["Sm", 0.1556, 0.4859, 0.3443], ["Sm", 0.6485, 0.6219, 0.1482], ["O", 0.2542, 0.1239, 0.9267], ["O", 0.7333, 0.3333, 0.4872], ["O", 0.7906, 0.9789, 0.2234], ["O", 0.2138, 0.0873, 0.3574], ["O", 0.658, 0.0689, 0.6774], ["O", 0.705, 0.8331, 0.7637], ["O", 0.5102, 0.52, 0.2476], ["O", 0.9699, 0.2245, 0.0655], ["O", 0.9176, 0.2359, 0.3011], ["Sm", 0.8321, 0.3361, 0.1451], ["Sm", 0.5368, 0.9496, 0.5563], ["Al", 0.1388, 0.3191, 0.6188], ["Sm", 0.6793, 0.7288, 0.4541], ["O", 0.1027, 0.596, 0.9491], ["O", 0.7181, 0.9142, 0.4873], ["O", 0.5863, 0.7532, 0.271], ["O", 0.1561, 0.1757, 0.648], ["O", 0.0389, 0.0061, 0.168], ["O", 0.5754, 0.1091, 0.4557], ["Sm", 0.7496, 0.1063, 0.3613], ["Sm", 0.0899, 0.1873, 0.2502], ["O", 0.8813, 0.1189, 0.5162], ["Sm", 0.0951, 0.4064, 0.0258], ["Sm", 0.0796, 0.8083, 0.7953], ["Sm", 0.3769, 0.4255, 0.1307], ["Sm", 0.6032, 0.9116, 0.1498], ["O", 0.6835, 0.2416, 0.2368], ["O", 0.8619, 0.6957, 0.355], ["O", 0.6919, 0.0457, 0.0284], ["O", 0.6154, 0.538, 0.4999]]}, "run_times": ["r²SCAN and HSE06 on the channel's crystal in our DFT code (4 atoms): 11 s on 16 vCPUs (Intel Xeon).", "melt, quench and vibrations of the glass with PET-MAD, 6 runs (100 atoms): 1,375 to 1,920 s each on 4 vCPUs (AMD EPYC).", "r²SCAN relaxation of the glass in our DFT code, 6 runs (100 atoms): 152 to 867 s each on 16 vCPUs (AMD EPYC).", "levels of the glass in our DFT code, once with HSE06 and twice with dielectric-dependent PBE0, 6 runs (100 atoms): 236 to 836 s each on 16 vCPUs (AMD EPYC, Intel Xeon).", "melt and quench of the insulator on the channel with PET-MAD, 10 runs (277 atoms): 708 to 2,020 s each on 16 vCPUs (AMD EPYC, Intel Xeon).", "r²SCAN relaxation of the stack in our DFT code, 10 runs (367 atoms): 465 to 1,003 s each on 16 vCPUs (AMD EPYC, Intel Xeon)."]}